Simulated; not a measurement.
{"material": "amorphous Hf₇₃Al₁₉Ti₈ oxide", "family": "amorphous high-κ oxides", "design": {"base": "Hf", "second": "Ti", "second_percent": 8, "third": "Al", "third_percent": 19, "fourth": null, "fourth_percent": 0, "nitrogen": 0}, "nominal_atomic_percent": {"Al": 6.54, "Hf": 25.13, "O": 65.58, "Ti": 2.75}, "method": "One cell of this glass, which learned potentials quenched from the melt and DFT then relaxed. One cell's values scatter about the glass's. Springs kept the hot anions from pairing. So fast a quench leaves more disorder than a real glass has, and the composition may really crystallise or unmix. VASP then calculated the cells in r²SCAN+rVV10 at one k-point, without spin. A cell counts as relaxed if no force is over 0.15 eV/Å. A learned potential proposes how the ions follow a strain or a field, and directions in which it slides are pinned. That can leave one cell's modulus a fifth too high. The moduli are Voigt's averages, an upper bound. Neighbours are counted within 1.32 times the cation's usual distance to its three nearest anions, and their means are over the cations. The mean bond length averages each kind of bond's median. The formation energy is from the elements' crystals and molecules, whose runs had their own cutoff and k-meshes, with no correction. The electrons' responses are plain r²SCAN's. The spectrum is of independent electrons on a finer mesh, with the empty bands raised by HSE06's shift. Tauc's line is fitted where α is 30,000 to 200,000 per cm, and no gap is given where it ends well below the cells' lowest transitions. The index is at 633 nm, from ε∞ in a finite field, with that spectrum's dispersion.", "check_against_measurements": {"summary": "Against measurements on dense films and bulk glasses of oxides and oxynitrides, this method's mean error, and its root-mean-square error in a change, were: density 1% low and 5% (45 cases); Young's modulus 18% low and 21% (29 cases); index 1% high and 3% (34 cases); dielectric constant κ 3% low and 37% (76 cases); Tauc gap 13% low and 23% (31 cases, and 1 with no value). Over amorphous materials of all sorts, they were 1% high and 2% for 50 bond lengths, and 1% high and 13% for 53 coordination numbers. No formation energy or thermal conductivity was compared.", "properties": {"density": {"bar": "met", "least_change_taken_as_resolved": "12%"}, "Young's modulus": {"bar": "missed, with an error in a change of 21% (23% among films), against a bar of 11% and 64% for predicting no change", "least_change_taken_as_resolved": "26%"}, "refractive index": {"bar": "missed, with an error in a change of 4.1% among films, against a bar of 3.5% and 19% for predicting no change", "least_change_taken_as_resolved": "7%"}, "dielectric constant κ": {"bar": "missed, with an error in a change of 37% (45% among films), against a bar of 15% and 90% for predicting no change", "least_change_taken_as_resolved": "57%"}, "Tauc gap": {"bar": "missed, with an error in a change of 23%, against a bar of 9% and 39% for predicting no change", "least_change_taken_as_resolved": "26%"}, "mean bond length": {"bar": "missed, with an error in a change of 2.7% among films, against a bar of 2% and 22% for predicting no change", "least_change_taken_as_resolved": "4%"}, "mean coordination number": {"bar": "missed, with an error in a change of 13% (15% among films), against a bar of 10% and 69% for predicting no change", "least_change_taken_as_resolved": "17%"}}}, "atoms_in_the_cell": {"Al": 6, "Hf": 25, "O": 65, "Ti": 3}, "density_g_per_cm3": 7.755, "youngs_modulus_gpa": 142.125, "mean_coordination": 5.794, "mean_bond_length_angstrom": 2.04, "formation_energy_ev_per_atom": -3.589, "static_dielectric_constant": 15.506, "refractive_index": 2.012, "tauc_gap_ev": 4.601, "bulk_modulus_gpa": 110.72, "shear_modulus_gpa": 55.256, "electronic_dielectric_constant": 3.933, "hse06_gap_between_levels_at_gamma_ev": 4.874, "failures": [], "structure_from_the_learned_potential": {"cubic_cell_side_angstrom": 10.761, "positions_angstrom": {"Al": [[1.444, 0.996, 5.645], [3.12, 7.373, 5.611], [1.111, 3.352, 0.049], [2.858, 5.69, 0.259], [3.177, 8.952, 0.248], [4.923, 4.329, 5.361]], "Hf": [[6.845, 9.479, 7.776], [3.671, 2.071, 0.709], [10.064, 9.832, 7.224], [5.609, 6.956, 10.581], [8.346, 7.505, 2.182], [8.52, 7.016, 6.162], [0.729, 1.533, 2.459], [8.225, 3.512, 4.063], [2.296, 8.063, 8.453], [0.03, 8.996, 4.128], [3.1, 9.817, 3.693], [0.793, 5.341, 8.014], [5.903, 4.577, 2.058], [6.274, 8.802, 4.453], [4.591, 1.774, 3.937], [6.482, 1.424, 9.713], [4.044, 3.818, 8.856], [8.172, 4.204, 7.745], [8.964, 3.937, 0.254], [9.059, 10.622, 10.669], [8.361, 0.586, 2.962], [6.919, 1.464, 6.394], [5.34, 6.466, 7.363], [1.67, 0.544, 9.026], [0.107, 5.458, 2.611]], "O": [[5.163, 10.62, 3.357], [1.945, 8.346, 4.598], [4.717, 4.378, 7.134], [10.411, 10.711, 9.225], [1.144, 10.418, 3.155], [0.098, 3.557, 1.543], [8.415, 1.993, 10.377], [9.211, 8.607, 0.588], [4.451, 5.717, 1.135], [10.711, 3.959, 9.629], [3.581, 3.616, 4.405], [2.686, 3.895, 0.634], [1.27, 9.543, 7.718], [6.237, 4.522, 4.034], [1.784, 6.755, 6.919], [7.741, 3.732, 1.901], [0.548, 7.072, 9.292], [1.354, 6.181, 1.064], [5.024, 2.776, 2.187], [5.0, 0.626, 0.255], [9.695, 5.509, 7.154], [1.644, 4.057, 6.755], [3.539, 9.622, 1.791], [7.816, 7.283, 4.22], [7.111, 5.502, 6.765], [1.403, 1.379, 7.317], [3.899, 7.963, 7.216], [1.122, 2.341, 4.464], [5.132, 8.82, 0.239], [6.181, 7.789, 8.797], [7.403, 10.261, 9.635], [10.148, 8.156, 5.812], [6.48, 10.293, 5.735], [9.582, 2.125, 3.443], [6.915, 6.314, 1.259], [7.992, 4.812, 9.616], [7.053, 1.662, 4.083], [5.807, 0.503, 7.996], [8.434, 0.228, 7.164], [3.109, 0.588, 5.033], [6.566, 7.875, 6.305], [3.081, 2.079, 9.339], [9.478, 5.912, 1.072], [2.879, 1.507, 2.526], [9.419, 5.062, 3.943], [4.316, 6.045, 5.489], [2.996, 9.852, 9.498], [1.4, 1.584, 0.334], [5.33, 2.498, 5.658], [8.649, 8.409, 7.712], [1.311, 8.813, 0.454], [5.094, 5.577, 9.221], [1.479, 5.372, 4.043], [9.945, 0.526, 1.585], [3.308, 7.32, 10.25], [10.413, 7.496, 2.766], [2.477, 5.061, 9.258], [7.281, 0.254, 1.342], [0.071, 10.635, 5.493], [5.266, 3.088, 10.332], [6.908, 2.685, 8.123], [4.353, 8.405, 4.535], [6.633, 8.697, 2.394], [8.341, 3.026, 6.021], [8.843, 9.58, 3.619]], "Ti": [[1.891, 3.935, 4.994], [0.152, 7.53, 0.31], [5.582, 10.052, 1.51]]}}, "structure_relaxed_by_dft": {"cubic_cell_side_angstrom": 10.754, "positions_angstrom": {"Al": [[1.429, 1.02, 5.646], [3.134, 7.383, 5.597], [1.104, 3.36, 0.026], [2.855, 5.667, 0.245], [3.185, 8.928, 0.248], [4.909, 4.333, 5.339]], "Hf": [[6.827, 9.475, 7.782], [3.661, 2.072, 0.715], [10.06, 9.846, 7.221], [5.609, 6.936, 10.57], [8.347, 7.503, 2.206], [8.521, 7.014, 6.182], [0.72, 1.524, 2.443], [8.208, 3.492, 4.047], [2.316, 8.082, 8.443], [0.029, 8.985, 4.133], [3.076, 9.841, 3.696], [0.825, 5.338, 7.987], [5.89, 4.569, 2.047], [6.264, 8.81, 4.468], [4.617, 1.774, 3.938], [6.492, 1.419, 9.762], [4.094, 3.8, 8.841], [8.209, 4.187, 7.759], [8.962, 3.945, 0.259], [9.06, 10.584, 10.659], [8.338, 0.578, 2.931], [6.9, 1.475, 6.432], [5.341, 6.457, 7.35], [1.673, 0.554, 9.019], [0.11, 5.451, 2.601]], "O": [[5.14, 10.604, 3.363], [1.937, 8.35, 4.605], [4.7, 4.392, 7.105], [10.409, 10.698, 9.222], [1.12, 10.404, 3.142], [0.084, 3.554, 1.527], [8.426, 1.999, 10.375], [9.217, 8.593, 0.593], [4.44, 5.697, 1.123], [10.69, 3.968, 9.601], [3.583, 3.607, 4.375], [2.665, 3.884, 0.666], [1.288, 9.563, 7.705], [6.226, 4.504, 4.027], [1.818, 6.749, 6.909], [7.725, 3.723, 1.898], [0.575, 7.071, 9.255], [1.334, 6.162, 1.027], [5.002, 2.778, 2.192], [4.988, 0.616, 0.279], [9.713, 5.506, 7.144], [1.661, 4.049, 6.724], [3.544, 9.55, 1.808], [7.815, 7.286, 4.228], [7.128, 5.507, 6.823], [1.337, 1.405, 7.321], [3.916, 7.976, 7.208], [1.116, 2.34, 4.432], [5.133, 8.802, 0.239], [6.177, 7.775, 8.797], [7.406, 10.25, 9.623], [10.136, 8.164, 5.823], [6.454, 10.301, 5.757], [9.563, 2.108, 3.437], [6.896, 6.325, 1.29], [7.968, 4.822, 9.625], [7.019, 1.656, 4.057], [5.804, 0.518, 8.027], [8.431, 0.249, 7.161], [3.091, 0.613, 5.045], [6.565, 7.872, 6.303], [3.106, 2.072, 9.337], [9.461, 5.913, 1.078], [2.881, 1.451, 2.519], [9.406, 5.042, 3.923], [4.331, 6.054, 5.463], [2.996, 9.853, 9.514], [1.387, 1.588, 0.313], [5.321, 2.503, 5.669], [8.64, 8.42, 7.719], [1.316, 8.79, 0.436], [5.087, 5.561, 9.212], [1.5, 5.378, 4.01], [9.929, 0.521, 1.572], [3.316, 7.299, 10.228], [10.409, 7.473, 2.782], [2.483, 5.01, 9.255], [7.263, 0.269, 1.299], [0.075, 10.632, 5.485], [5.283, 3.087, 10.369], [6.891, 2.703, 8.156], [4.34, 8.427, 4.543], [6.646, 8.722, 2.402], [8.308, 3.034, 6.019], [8.841, 9.565, 3.592]], "Ti": [[1.895, 3.931, 4.959], [0.145, 7.514, 0.281], [5.556, 10.028, 1.522]]}}, "run_times": ["melt and quench on the learned potential PET-MAD-S 1.6 (with VASP's single points, to correct its pressure), 6 runs (99 to 101 atoms): 5,629 to 9,289 s each on 4 vCPUs (AMD EPYC).", "r²SCAN+rVV10 relaxation in VASP, 6 runs (99 to 101 atoms): 364 to 1,047 s each on 16 vCPUs (AMD EPYC, Intel Xeon).", "r²SCAN response to a field in VASP, 4 runs (99 to 101 atoms): 681 to 1,608 s each on 16 vCPUs (AMD EPYC, Intel Xeon).", "r²SCAN+rVV10 force constants in VASP, 4 runs (99 to 101 atoms): 651 to 1,127 s each on 16 vCPUs (AMD EPYC, Intel Xeon).", "r²SCAN+rVV10 elastic constants in VASP, 5 runs (99 atoms): 533 to 1,978 s each on 16 vCPUs (AMD EPYC, Intel Xeon).", "HSE06 levels in VASP, 4 runs (99 to 101 atoms): 143 to 334 s each on 16 vCPUs (AMD EPYC, Intel Xeon).", "r²SCAN optical spectrum in VASP, 4 runs (99 to 101 atoms): 470 to 665 s each on 16 vCPUs (AMD EPYC, Intel Xeon).", "r²SCAN+rVV10 elastic constants in VASP, with no result: 1,363 s on 16 vCPUs (Intel Xeon)."]}